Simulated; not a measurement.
{"formula": "SrCa2Ga2", "space_group": "C2/m", "property": "Bader charges", "method": {"name": "r²SCAN, with Bader's analysis of the density", "program": "our DFT code", "known_error": "In our tests on over 100 crystals, our DFT code's and VASP's mean charges of an element differed by 0.01 e in the median, and by about 0.3 e at most, in perchlorates, where our DFT code's match a calculation with all the electrons."}, "notes": ["A Bader charge is not an oxidation state: in a salt it's usually smaller, and in an alloy it also counts how the atoms share the space.", "Our own script averages the atoms' charges, and gives any maximum of the density on a bond between two like atoms of a non-metal or metalloid to those atoms."], "caution": "Some of these results are doubtful; see the notes after them.", "structure": {"cell": {"a": 12.057, "b": 4.423, "c": 6.121, "beta": 100.63}, "sites": [["Sr", "2a", 0, 0, 0], ["Ca", "4i", 0.3429, 0, 0.4053], ["Ga", "4i", 0.2724, 0, 0.8918]], "relaxed_in": "r²SCAN", "starting_structure": "a calculated one from the Alexandria database"}, "values": {"mean_charges_e": null}, "ground_state": {"method": "r²SCAN", "program": "our DFT code", "energy_above_hull_meV_per_atom": 68, "magnetic_order": "ferromagnetic", "kind_of_order_is_decided_in_this_method": false}, "notes_on_the_results": {"notes": ["A run for this analysis departs from the ground state's: a moment differs by 0.25 μB. So one of the two isn't converged, or they are in different states. For that reason its figures, which follow, don't count as the crystal's values.", "Bader charges, in e, as each element's mean: Sr +1.30, Ca +1.04 and Ga −1.69.", "The atoms' regions have mean volumes, in Å³, of: Sr 25.0, Ca 23.8 and Ga 43.9.", "The remaining notes are on the crystal's structure and ground state.", "The magnetic order is undecided, since no order with opposed spins was tried. DFT often gives a metal weak moments that the real one lacks, so this one's may not be real."]}, "run_times": {"this_property": ["Our DFT code, r²SCAN single point with Bader charges (5 atoms, 576 k-points, spin-polarised): 57 s on 16 vCPUs (AMD EPYC)."]}}